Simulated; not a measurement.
{"formula": "Gd2Ge2O7", "space_group": "P4_12_12", "property": "orbital make-up of the electronic states", "method": {"name": "r²SCAN, with Löwdin's projections of the states", "program": "our DFT code", "known_error": "In our tests on 61 crystals, our DFT code and VASP agreed within 0.05 eV on a centre and 1 point on a share nine times in ten, but another choice of orbitals often changes a share by 10 to 60% of itself, and typically moves a centre by 0.1 eV, or by 0.3 for an early metal's d and 0.7 for a metal's p."}, "notes": ["Our DFT code projects the states on free atoms' orbitals, made orthogonal by Löwdin's method, and our own script averages over energy, so counts and shares are approximate.", "A shell's centre is the mean energy of the middle 80% of its filled states, over all its element's atoms, and its marks are the means around their 10% and 90% points. Its count includes its share of the bonds, so a formally empty shell has one too.", "What a shell has below the lowest energy that is counted, as in the 2s bands of N, O and F, is left out, so its count can be short.", "r²SCAN puts Gd's filled 4f states about 3 eV too high, and its empty ones too low.", "Energies are from the valence-band top, and states are counted down to −12 eV, or −17 for Ge 4s. A shell may have gaps between its marks, so its centre is a mean and needn't be a level. Weight in a distant band can pull a mark far out, and the centre too.", "The shares of the highest filled and the lowest empty state are means over any states that are degenerate with them. Those within 0.3 eV can differ, since a flatter band nearby can outweigh that state.", "The d shell of Gd is wide enough to take in part of the neighbours' states, so its weight in the filled states can be too high.", "These states are calculated without spin–orbit coupling, which would split Gd 4f.", "The remaining notes are on the crystal's structure and ground state.", "The gap in r²SCAN is typically 20 to 30% too narrow, by our tests.", "r²SCAN can choose the wrong magnetic order, or give one to a crystal that really has none."], "caution": "Some of these results are doubtful; see the notes after them.", "structure": {"cell": {"a": 6.889, "c": 12.548}, "sites": [["Gd", "8b", 0.1227, 0.3501, 0.1152], ["Ge", "8b", 0.0985, 0.1549, 0.629], ["O", "4a", 0.8038, 0.8038, 0], ["O", "8b", 0.0276, 0.0756, 0.8752], ["O", "8b", 0.0607, 0.6615, 0.1777], ["O", "8b", 0.143, 0.3105, 0.2959]], "relaxed_in": "r²SCAN", "starting_structure": "a calculated one from the Open Quantum Materials Database"}, "values": {"filled_shells": {"Gd 5d": {"electrons_per_atom": 1.1, "centre_eV": -2.32, "lower_mark_eV": -4.5, "upper_mark_eV": -0.7}, "Gd 4f": {"electrons_per_atom": 7.1, "centre_eV": -1.81, "lower_mark_eV": -2.2, "upper_mark_eV": -1.1}, "Ge 4s": {"electrons_per_atom": 0.6, "centre_eV": -6.62, "lower_mark_eV": -10.2, "upper_mark_eV": -4.9}, "Ge 4p": {"electrons_per_atom": 1.0, "centre_eV": -3.52, "lower_mark_eV": -4.7, "upper_mark_eV": -1.9}, "O 2p": {"electrons_per_atom": 5.0, "centre_eV": -1.81, "lower_mark_eV": -4.6, "upper_mark_eV": -0.3}}, "shares_within_0.3_eV_of_the_valence_band_top_percent": {"O 2p": 91, "Gd 4f": 6, "Gd 5d": 2, "the rest": 2}, "shares_within_0.3_eV_of_the_conduction_band_bottom_percent": {"Ge 4s": 25, "O 2p": 12, "Gd 4f": 7, "Gd 5d": 5, "Ge 4p": 2, "the rest": 50}, "shares_of_the_highest_filled_state_percent": {"O 2p": 90, "Gd 4f": 6, "Gd 5d": 1, "the rest": 2}, "shares_of_the_lowest_empty_state_percent": {"Ge 4s": 25, "O 2p": 10, "Gd 5d": 4, "Gd 4f": 3, "Ge 4p": 1, "the rest": 57}}, "ground_state": {"method": "r²SCAN", "program": "our DFT code", "energy_above_hull_meV_per_atom": 0, "magnetic_order": "antiferromagnetic", "kind_of_order_is_decided_in_this_method": false}, "notes_on_the_results": {"notes": ["The rest of the states lies in shells that aren't named, such as most elements' outer s, or in no orbital, as between the atoms. At the conduction-band bottom it is so large that the named shells are a poor description. Most metals' empty p shells aren't projected on, so their neighbours' counts and shares take in part of that weight.", "The remaining notes are on the crystal's structure and ground state.", "The magnetic order is undecided, since the lowest states are too close to rank with confidence."]}, "run_times": {"this_property": ["Our DFT code, r²SCAN single point with density of states (44 atoms, 48 k-points, 320-point k-mesh for the density of states, spin-polarised): 11 min on 16 vCPUs (AMD EPYC)."]}}